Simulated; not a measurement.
{"title": "Diffusion of Ir through ScAl, by Al vacancies", "series": ["Guests in ScAl, on the Al site", "Ir in intermetallic compounds, on a host atom's site"], "method": "Plane-wave PAW DFT in our DFT code, in a neutral periodic cell of the ideal crystal, of fixed size, at 0 K, with no zero-point energy or spin–orbit coupling. The learned potential PET-OMat-S 1.0 proposed starting structures, and gives none of the values. r²SCAN relaxed them with quicker settings: a 2×2×2 k-mesh, a smearing of 0.2 eV, coarser grids, larger cores for a host's late metals, and plane waves that fade out around 390 eV. r²SCAN's energies are single points at those structures, on a 5×5×5 mesh (interpolated from a coarser one) with that cutoff at 570 eV and a search for lower electronic and magnetic states, and are extrapolated from a smearing of 0.1 eV to none. PBEsol, RPBE and optB86b-vdW gave single points on the coarse mesh, with spin only where r²SCAN has moments and with those structures stretched to each one's own lattice, and take r²SCAN's correction for the mesh.", "search": "The potential found 11 forms and tried 72 paths between them. r²SCAN then made 12 relaxations, screened the saddles that could matter by single points, and made 9 climbing-image elastic bands, from bent starts. No saddle's vibrations were calculated. The search allows one vacancy, within 6.1 Å of the guest, and at most one host atom on a wrong site, so it leaves out clusters of vacancies. This is diffusion through the perfect lattice, while in a real film grain boundaries are often much faster.", "definitions": "The migration barrier is the highest saddle of the lowest path found on which the guest can travel without end, over the defect's lowest form. The pair has to travel as a whole, so the vacancy must also get round the guest, or leave it and come back. A binding energy is positive where the two attract. The activation energies are the highest saddle over the lone guest on its site, with and without the cost of making the vacancy, and hold at low temperature while few guests are paired. But where a vacancy costs less than the binding energy, most guests on these sites are paired in equilibrium, so the one with equilibrium vacancies counts from the pair, and equals the migration barrier. Clusters aren't allowed for. A guest that prefers another sort of site has to pay that difference too. A removed host atom goes to a reservoir at either of two limits. Each is where the host meets that pure element (hexagonal close-packed Sc; face-centred cubic Al) or, if that comes first, where the other element's vacancies cost nothing. Each method has its own limits, which are named as in r²SCAN. These are outer bounds, which ignore antisites, the host's other compounds and any that the guest would form. A relaxation volume is by how much the defect would swell a free crystal, and directions are on the conventional cell's three axes.", "known_errors": "Against measurements, the main method's activation energies with equilibrium vacancies, taken at a pure element's chemical potential or midway between the two and not at these records' narrower limits, were 51% off on average (2.25 eV, and at worst 101% too high, for Mo in MoSi₂) for 10 cases in TiC, ZrC, NbC, NiAl, MoSi₂, TiSi₂, CoSi₂ and TiN, and 9 were too high. That misses our mark for the values. The other functionals erred alike. The cell's size and the search's limits explain a part. The rest, which wasn't tested, is probably that real samples are off stoichiometry, and diffuse by clusters of defects or along boundaries. So diffusion in a real film may be many decades faster. The barrier wasn't checked apart from the other terms. In tests, a final mesh 1.6 times as dense moved 9 barriers by 0.01 eV on average (0.4% of their size, and 0.03 eV at most), and 21 vacancies' formation energies by 0.03 eV on average (1.4% of their size, and 0.13 eV at most). Cells of twice the size moved 14 barriers by 0.09 eV on average (3.0% of their size, and 0.39 eV at most), and 12 vacancies' formation energies by 0.07 eV on average (2.3% of their size, and 0.29 eV at most). VASP in our DFT code's place moved 7 barriers by 0.01 eV on average (0.3% of their size, and 0.02 eV at most), and 4 vacancies' formation energies by 0.01 eV on average (0.3% of their size, and 0.02 eV at most). The search can miss a lower path or form. Of 53 routes that a test searched again, twice as hard and with other potentials, 4 ended with a saddle or a resting form over 0.1 eV lower, and 2 with one that much higher, by up to 23% of the barrier. Binding energies are less sure in proportion. The denser mesh moved 7 of them by 0.03 eV on average (9% of their size, and 0.06 eV at most), and the larger cells moved 10 by 0.04 eV (10%, and 0.14 eV at most).", "doubts": ["Some of these results are doubtful; see the notes after them."], "host": {"name": "ScAl", "structure": "CsCl type", "space_group": "Pm-3m (221)", "r²SCAN lattice constants, Å": [3.371, 3.371, 3.371], "r²SCAN bulk modulus, GPa": 81, "supercell": "108 sites, at least 14.3 Å from their images", "formation energy, eV per atom": {"r²SCAN": -0.49, "PBEsol": -0.47, "RPBE": -0.43, "optB86b-vdW": -0.48}, "r²SCAN mean Bader charges, e": {"Sc": 1.28, "Al": -1.28}, "r²SCAN chemical potentials, in eV from the pure elements'": {"Sc-rich": {"Sc": 0.0, "Al": -0.98}, "Al-rich": {"Sc": -0.98, "Al": 0.0}}}, "values": {"migration barrier, eV": {"r²SCAN": 2.91, "PBEsol": 2.76, "RPBE": 2.53, "optB86b-vdW": 2.62}, "vacancy's formation energy, eV": {"against pure Al": {"r²SCAN": 1.44, "PBEsol": 1.51, "RPBE": 1.24, "optB86b-vdW": 1.44}, "Sc-rich": {"r²SCAN": 0.45, "PBEsol": 0.58, "RPBE": 0.38, "optB86b-vdW": 0.49}, "Al-rich": {"r²SCAN": 1.44, "PBEsol": 1.51, "RPBE": 1.24, "optB86b-vdW": 1.44}}, "activation energy with equilibrium vacancies, eV": {"Sc-rich": {"r²SCAN": 3.03, "PBEsol": 3.02, "RPBE": 2.62, "optB86b-vdW": 2.82}, "Al-rich": {"r²SCAN": 4.01, "PBEsol": 3.96, "RPBE": 3.49, "optB86b-vdW": 3.77}}, "binding energy of the lowest pair, eV": {"r²SCAN": 0.33, "PBEsol": 0.31, "RPBE": 0.28, "optB86b-vdW": 0.3}, "activation energy at a fixed concentration of vacancies, eV": {"r²SCAN": 2.57, "PBEsol": 2.44, "RPBE": 2.25, "optB86b-vdW": 2.32}, "r²SCAN binding energy of a pair 5.84 Å apart, partly with the quicker settings, eV": -0.03, "the path's highest hop that moves the guest": {"in which": "an atom of Sc moves 1.65 Å, the guest moves 1.37 Å and an atom of Al moves 1.0 Å", "its top over the lowest pair, eV": {"r²SCAN": 2.69, "PBEsol": 2.57, "RPBE": 2.34, "optB86b-vdW": 2.57}}, "directions": "That barrier is for travel in all three dimensions.", "agreement": "r²SCAN, PBEsol, RPBE and optB86b-vdW put the migration barrier from 2.53 to 2.91 eV, a spread of 13% of r²SCAN's value."}, "rates": {"about": "Each is log₁₀ of a rate in s⁻¹, as ν exp(−E/kT) with that functional's energy. ν is 6.7 THz, the frequency in a sine-shaped well of the limiting hop's r²SCAN height, length and mass. That leaves out the entropy and the number of equivalent hops, which can add two or more decades, and an error of 0.1 eV is 0.75 decades at 400 °C.", "one pair's passages over the highest saddle": {"100 °C": {"r²SCAN": -26.4, "PBEsol": -24.4, "RPBE": -21.4, "optB86b-vdW": -22.6}, "400 °C": {"r²SCAN": -8.9, "PBEsol": -7.8, "RPBE": -6.1, "optB86b-vdW": -6.8}, "800 °C": {"r²SCAN": -0.8, "PBEsol": -0.1, "RPBE": 0.9, "optB86b-vdW": 0.5}}}, "the lowest form, in r²SCAN": {"form": "The guest is on a site of Al, 0.09 Å from its centre. Empty site: Al (3.5 Å from the guest).", "guest's nearest atoms' distances, Å": {"Sc": [2.81, 2.81, 2.81, 2.81, 2.85, 2.86, 2.86, 2.86], "Al": [3.25, 3.39, 3.39, 3.39, 3.39]}, "guest's Bader charge, e": -2.85, "guest's Bader volume, Å³": 33.6, "guest's moment, μB": 0.0, "relaxation volume, Å³": -10.5, "atoms around the guest (x y z from it, Å)": "Sc -1.66 1.55 1.65; Sc 1.65 1.55 -1.65; Sc 1.65 1.55 1.66; Sc -1.66 1.55 -1.65; Sc 1.56 -1.80 -1.57; Sc -1.57 -1.80 1.57; Sc 1.57 -1.80 1.57; Sc -1.57 -1.80 -1.57; Al 0.00 3.25 0.00; Al 3.38 -0.11 0.00; Al 0.00 -0.11 -3.39; Al 0.00 -0.11 3.39; Al -3.39 -0.12 0.00"}, "the highest saddle, in r²SCAN": {"on a hop in which": "an atom of Al moves 3.38 Å", "that atom's nearest atoms' distances, Å": {"Sc": [2.63, 2.63, 2.67, 2.67]}, "guest's nearest atoms' distances, Å": {"Sc": [2.78, 2.78, 2.82, 2.82, 2.85, 2.85, 2.89, 2.89], "Al": [3.16, 3.34, 3.44, 3.44, 3.45]}, "guest's Bader charge, e": -2.8, "guest's Bader volume, Å³": 32.9, "guest's moment, μB": 0.0, "relaxation volume, Å³": 2.6, "atoms around the guest (x y z from it, Å)": "Sc 1.63 1.51 1.67; Sc -1.63 1.51 1.67; Sc -1.70 1.51 -1.67; Sc 1.70 1.51 -1.67; Sc 1.56 -1.87 1.48; Sc -1.56 -1.87 1.48; Sc 1.67 -1.66 -1.67; Sc -1.67 -1.66 -1.67; Al 0.00 3.16 -0.05; Al 0.00 -0.25 3.33; Al -3.43 -0.13 0.06; Al 3.43 -0.13 0.06; Al 0.00 -0.08 -3.45"}, "path": {"about": "Energies here are r²SCAN's with the quicker settings, over form A, which is the lowest with the final ones. These hops can be repeated without end, and each round advances the guest by 1.95 Å along [1 1 1] on average.", "forms": {"A": {"energy, eV": 0.0, "form": "The guest is on a site of Al, 0.09 Å from its centre. Empty site: Al (3.5 Å from the guest)."}, "B": {"energy, eV": 0.33, "form": "The guest is on a site of Al, 0.03 Å from its centre. Empty site: Al (4.8 Å from the guest)."}, "C": {"energy, eV": 0.82, "form": "The guest is on a site of Al, 0.05 Å from its centre. Empty or shared sites: Sc (3.0 Å from the guest), Al (3.4 Å from the guest). An atom of Sc lies off the sites, 2.85 Å from the guest."}, "D": {"energy, eV": 2.23, "form": "The guest is on a site of Sc, 0.38 Å from its centre. Empty or shared site: Al (2.5 Å from the guest). An atom of Sc (2.7 Å from the guest) stands on a site of Al."}, "E": {"energy, eV": 2.38, "form": "The guest lies off the sites, 1.01 Å from the nearest. Empty or shared sites: Sc (1.0 Å from the guest), Al (3.7 Å from the guest), Al (3.9 Å from the guest). An atom of Sc lies off the sites, 2.6 Å from the guest."}}, "hops": [{"from": "A", "to": "B", "in which": "an atom of Al moves 3.38 Å", "top, eV": 2.86}, {"from": "B", "to": "A", "in which": "an atom of Al moves 3.38 Å", "top, eV": 2.86}, {"from": "A", "to": "C", "in which": "an atom of Sc moves 1.9 Å", "top, eV": 0.86}, {"from": "C", "to": "D", "in which": "the guest moves 2.57 Å", "top, eV": 2.34}, {"from": "D", "to": "E", "in which": "an atom of Sc moves 1.9 Å and the guest moves 1.28 Å", "top, eV": 2.59}, {"from": "E", "to": "D", "in which": "an atom of Sc moves 1.65 Å, the guest moves 1.37 Å and an atom of Al moves 1.0 Å", "top, eV": 2.59}, {"from": "D", "to": "C", "in which": "the guest moves 2.57 Å", "top, eV": 2.34}, {"from": "C", "to": "A", "in which": "an atom of Sc moves 1.9 Å", "top, eV": 0.86}]}, "notes_on_the_results": {"doubts": ["With the highest saddle the whole cell distorts (its far half by 0.11 Å), so that energy may depend much on the cell's size.", "A host atom's hop limits the path, and atoms can take wrong sites well under its top. Cycles with two host atoms on wrong sites weren't tried, so the barrier is an upper bound."]}, "run_times": ["r²SCAN relaxation of the perfect supercell, in our DFT code (108 atoms): 83 s on 16 vCPUs (AMD EPYC).", "r²SCAN single points at the full cutoff, on the fine mesh with a search for lower electronic states, and on the coarse mesh, in our DFT code, 6 runs (107 to 108 atoms): 39 to 53 s each on one H100.", "single points in PBEsol, RPBE, optB86b-vdW, in our DFT code, 4 runs (107 to 108 atoms): 10 to 21 s each on one H100.", "relaxations of a reference crystal or molecule in each functional, in our DFT code, 8 runs (1 to 2 atoms): 6 to 34 s each on 8 vCPUs (AMD EPYC, AMD EPYC 9755).", "a search for forms and paths with the learned potential PET-OMat-S 1.0, which only proposes structures (107 atoms): 557 s on 8 vCPUs (AMD EPYC).", "a stretch of the search for the lowest path, which is many r²SCAN relaxations and elastic bands, in our DFT code (107 atoms): 251 s on one H100.", "a search for single sites' forms with the learned potential PET-OMat-S 1.0, which only proposes structures, 2 runs (107 to 108 atoms): 53 to 127 s each on 4 vCPUs (AMD EPYC, Intel Xeon).", "r²SCAN relaxations of one site, in our DFT code, 2 runs (107 to 108 atoms): 117 to 262 s each on 8 vCPUs (AMD EPYC, AMD EPYC 9755)."]}